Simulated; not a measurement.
{"formula": "Ca2Au5Zn4", "space_group": "Immm", "property": "electric field gradients and quadrupole couplings", "method": {"name": "r²SCAN", "program": "dft", "known_error": "These runs use's own PAW data, which differ from the ground state's."}, "notes": ["The gradients are for atoms at rest. Vzz is the tensor's principal value of largest size. A coupling is the size of eQVzz/h, for the isotope's tabulated quadrupole moment Q (Stone, IAEA, INDC(NDS)-0833, 2021). A site's number counts its element's sites in the structure's order.", "Spin–orbit coupling is left out, which can move the gradients at and beside Au. In our tests it moved some heavy elements' by next to nothing, and Bi's in Bi₂Se₃ by over half."], "caution": "Some of these results are doubtful; see the notes after them.", "values": {"sites": {"Ca": {"Vzz_1e21_V_per_m2": 1.26, "asymmetry": 0.42, "isotope": "43Ca", "quadrupole_coupling_size_MHz": 1.24, "highest_NQR_line_MHz": 0.262}, "Au1": {"Vzz_1e21_V_per_m2": -29.8, "asymmetry": 0.87, "Vzz_axis": "along b", "isotope": "197Au", "quadrupole_coupling_size_MHz": 394, "highest_NQR_line_MHz": 221}, "Au2": {"Vzz_1e21_V_per_m2": 24.8, "asymmetry": 0.67, "Vzz_axis": "at 82° to its shortest bond (to Zn)", "isotope": "197Au", "quadrupole_coupling_size_MHz": 329, "highest_NQR_line_MHz": 176}, "Zn": {"Vzz_1e21_V_per_m2": -5.17, "asymmetry": 0.18, "isotope": "67Zn", "quadrupole_coupling_size_MHz": 15.3, "highest_NQR_line_MHz": 4.55}}}, "structure": {"cell": {"a": 5.54, "b": 8.315, "c": 9.53}, "sites": [["Ca", "4g", 0, 0.2493, 0], ["Au", "2b", 0, 0.5, 0.5], ["Au", "8m", 0.2489, 0, 0.2846], ["Zn", "8l", 0, 0.2574, 0.3348]], "relaxed_in": "r²SCAN", "starting_structure": "a calculated one from the Alexandria database"}, "ground_state": {"method": "r²SCAN", "program": "dft", "energy_above_hull_meV_per_atom": 98, "magnetic_order": "none"}, "notes_on_the_results": {"notes": ["By Löwdin's projections in the DFT code, Au1's d orbitals hold 9.77 electrons, and dxy + dx²−y² − (dxz + dyz)/2 − dz² is +0.04, with z along the axis of Vzz; Au2's d orbitals hold 9.75 electrons, and dxy + dx²−y² − (dxz + dyz)/2 − dz² is −0.05, with z along the axis of Vzz. These counts move charge from anions to cations, so they compare only between sites with like neighbours, and to about 0.03 electron. A positive imbalance makes Vzz more positive, but uneven p orbitals, which aren't counted, often outweigh it.", "The gradient at Au1 and Au2 is less sure than the known error says. Those of linear gold(I) were 11 to 38% too small, and those of square-planar gold(III) up to 1.9 mm/s off, most of all where the measured one is near zero.", "At Ca and Zn, a coarser mesh of k-points may change the gradient by up to a quarter, or by 0.04 × 10²¹ V/m² where it is small.", "Where the asymmetry is near 1, Vzz's sign and axis say little."]}, "run_times": {"this_property": ["r²SCAN single point with electric field gradients (11 atoms, 864 k-points): 72 s on 4 vCPUs (Intel Xeon).", "r²SCAN single point with electric field gradients on a coarser k-mesh as a check (11 atoms, 500 k-points): 82 s on 4 vCPUs (Intel Xeon).", "r²SCAN single point (11 atoms, 500 k-points): 9 s on 16 vCPUs (AMD EPYC).", "Together these used 13 vCPU-minutes."]}}